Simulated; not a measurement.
{"formula": "SnSbSe3", "space_group": "P2_1/m", "property": "optical response and colour of a metal", "method": {"name": "r²SCAN+rVV10", "program": "dft", "known_error": "In our tests on 21 metals, its reflectance near 633 nm missed the measured one by 4 percentage points in the median, but by 19 to 28 in copper, TiN and AuAl₂, and in an earlier test by 38 in VN."}, "notes": ["The spectrum is that of independent particles, without local fields or spin–orbit coupling. The free electrons' damping isn't calculated, but taken as 0.1 eV. The transitions between bands are smeared by 0.1 eV, and their lifetimes, which would smooth peaks and dips, are left out.", "A reflectance is a flat surface's at normal incidence, and the colour is that of its mirror reflection in daylight. They and ε are means over polarisations. The film is free-standing and has that mean ε, and the sunlight is AM1.5G. The sphere is far smaller than the wavelength, and a value for a range is a mean over photon energy.", "Local fields would change ε most for light polarised perpendicular to its layers.", "The lowest plasmon is taken as the first energy at which ε₁ rises through zero with an ε₂ under 2, or under 5 if that zero is sharp. The strongest peak of energy loss can lie far higher. Over 8 eV ε₁ often grazes zero, so the plasmon can be many eV wide, and another zero could have counted. Its energy hasn't been tested against measurement."], "caution": "The crystal's structure or ground state is in some doubt; see the notes after the results.", "structure": {"cell": {"a": 6.93, "b": 3.993, "c": 9.661, "beta": 90.39}, "sites": [["Sn", "2e", 0.0813, 0.25, 0.1878], ["Sb", "2e", 0.4135, 0.25, 0.8027], ["Se", "2e", 0.0792, 0.25, 0.6496], ["Se", "2e", 0.4161, 0.25, 0.3517], ["Se", "2e", 0.7504, 0.25, 0.9983]], "relaxed_in": "r²SCAN+rVV10", "starting_structure": "a calculated one from the Alexandria database"}, "values": {"unscreened_plasma_energy_of_free_electrons_eV": 2.58, "least_unscreened_plasma_energy_over_polarisations_eV": 2.45, "polarisation_of_plasmon_and_onset": "none, as they are those of the mean ε", "lowest_plasmon_eV": 17.2, "interband_onset_eV": null, "reflectance_percent": {"450 nm": 48, "550 nm": 48, "633 nm": 49, "650 nm": 49}, "permittivity_at_633_nm": {"ε1": 20, "ε2": 20}, "interband_ε2": {"0.5 eV": 15, "0.75 eV": 13, "1 eV": 8.5, "1.25 eV": 4.0, "1.5 eV": 4.5, "2 eV": 20, "3 eV": 26, "5 eV": 6.3}, "colour_CIELAB": {"L*": 75, "a*": 1, "b*": -1, "C*": 2}, "sunlight_absorbed_by_an_opaque_piece_percent": 56, "daylight_through_a_10_nm_film_percent": 22, "width_of_hyperbolic_range_eV": 0.0, "absorption_of_a_small_sphere_in_water_um2_per_um3": {"400 to 700 nm": 7.6, "700 to 1350 nm": 3.2}, "mean_interband_ε2_from_800_to_2500_nm": 8.6}, "ground_state": {"method": "r²SCAN+rVV10", "program": "dft", "energy_above_hull_meV_per_atom": 45, "magnetic_order": "none"}, "notes_on_the_results": {"notes": ["The free electrons' plasma energy is 2.58 eV (2.7 at 11° from a, 2.6 along b and 2.4 at 10° from c). The mean ε₁ first rises through zero at 0.62 eV, but with an ε₂ of 15 that is too damped to count as a plasmon. The lowest zero that is sharp, or has little loss, is the plasmon at 17.20 eV.", "Up to 8 eV, the mean ε₂ of the transitions between bands has a local peak of 26 at 3.1 eV. It is already over 1 at 0.3 eV, the lowest energy that is looked at, so no onset is given. A clear window, in which it stays under 1 just above the plasmon, is looked for only where the plasmon lies under 5 eV.", "At 633 nm, depending on the polarisation, the reflectance runs from 44 to 52%, a contrast of 8 points.", "Between 0.5 and 5 eV, a small sphere of it in water absorbs with its most prominent peak at 1.00 eV, where its cross-section for each volume is 7.2 μm² per μm³ and ε is 2.2 + 10i for the polarisation that absorbs most. By 5 eV that cross-section has risen further, to 78. The sphere's plasmon needs ε₁ near −3.5 and a small ε₂.", "From 7.20 eV to 7.63 eV, ε₁ is negative for one polarisation and positive for another, and that is the widest of several such stretches. But to count as hyperbolic it has to be larger in size than ε₂ in both, and no such range is 0.05 eV wide. Within that stretch it comes nearest at 7.41 eV, where ε is −0.91 + 3.2i nearly perpendicular to the bc plane and 0.75 + 2.6i at 3° from c.", "The remaining notes are on the crystal's structure and ground state.", "Learned potentials relaxed some other structures of this formula and put them higher, and DFT didn't calculate them, so one may still be lower."]}, "run_times": {"this_property": ["r²SCAN+rVV10 single point with independent-particle optics (10 atoms, 240 k-points, 74 empty bands): 28 min on 16 vCPUs (AMD EPYC)."]}}